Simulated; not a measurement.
{"formula": "TaTe2", "space_group": "Pnma", "property": "orbital make-up of the electronic states", "method": {"name": "r²SCAN+rVV10, with Löwdin's projections of the states", "program": "our DFT code", "known_error": "In our tests on 61 crystals, our DFT code and VASP agreed within 0.05 eV on a centre and 1 point on a share nine times in ten, but another choice of orbitals often changes a share by 10 to 60% of itself, and typically moves a centre by 0.1 eV, or by 0.3 for an early metal's d and 0.7 for a metal's p."}, "notes": ["Our DFT code projects the states on free atoms' orbitals, made orthogonal by Löwdin's method, and our own script averages over energy, so counts and shares are approximate.", "A shell's centre is the mean energy of the middle 80% of its filled states, over all its element's atoms, and its marks are the means around their 10% and 90% points. Its count includes its share of the bonds, so a formally empty shell has one too.", "Energies are from the Fermi level, and states are counted down to −17 eV. A shell may have gaps between its marks, so its centre is a mean and needn't be a level. Weight in a distant band can pull a mark far out, and the centre too.", "Densities of states are of both spins, and are converged to about 5%, except beside narrow peaks and in dips. Those at the Fermi level are averaged over about 0.1 eV, so beside a steep edge they take in its tail.", "The rest of the states lies in shells that aren't named, such as most elements' outer s, or in no orbital, as between the atoms. Most metals' empty p shells aren't projected on, so their neighbours' counts and shares take in part of that weight.", "These states are calculated without spin–orbit coupling, which would split Ta 5d and Te 5p."], "structure": {"cell": {"a": 6.677, "b": 3.559, "c": 13.511}, "sites": [["Ta", "4c", 0.1854, 0.25, 0.0044], ["Te", "4c", 0.0708, 0.25, 0.3948], ["Te", "4c", 0.4213, 0.25, 0.6534]], "relaxed_in": "r²SCAN+rVV10", "starting_structure": "a calculated one from the Open Quantum Materials Database"}, "values": {"filled_shells": {"Ta 5d": {"electrons_per_atom": 4.1, "centre_eV": -2.26, "lower_mark_eV": null, "upper_mark_eV": -0.4}, "Te 5s": {"electrons_per_atom": 1.8, "centre_eV": -11.25, "lower_mark_eV": -12.3, "upper_mark_eV": -7.2}, "Te 5p": {"electrons_per_atom": 4.2, "centre_eV": -2.92, "lower_mark_eV": -5.1, "upper_mark_eV": -0.9}}, "states_at_the_fermi_level_per_eV_per_atom": 0.45, "mean_states_per_eV_per_atom_in_ranges_from_the_fermi_level": {"−1.5 to 0 eV": 0.7, "−0.3 to 0 eV": 0.58, "0 to 0.3 eV": 0.38, "0 to 1.5 eV": 0.36}, "shares_at_the_fermi_level_percent": {"Ta 5d": 58, "Te 5p": 37, "Te 5s": 2, "the rest": 3}, "states_at_the_fermi_level_per_eV_per_atom_of_its_element": {"Ta 5d": 0.78, "Te 5s": 0.012, "Te 5p": 0.25}}, "ground_state": {"method": "r²SCAN+rVV10", "program": "our DFT code", "energy_above_hull_meV_per_atom": 22, "magnetic_order": "none"}, "notes_on_the_results": {"notes": ["Part of Ta 5d lies far down, among the s bands, which pull its lower mark down to −6.9 eV, so that isn't given as a value.", "Within 1.5 eV of the Fermi level the density of states, per eV and atom and averaged over about 0.1 eV, is highest (1.01) at −0.45 eV. It stays above half of that from −0.88 to −0.08 eV. Within 1.5 eV of the Fermi level it is lowest (0.24) at +0.85 eV.", "The remaining notes are on the crystal's structure and ground state.", "The crystal's relaxation began in space group Pmn2_1 with 12 atoms in the primitive cell, and ended within 0.03 Å of the higher symmetry of space group Pnma.", "The crystal lies 22 meV per atom above another structure of this formula, one from the Materials Project in space group C2/m."]}, "run_times": {"this_property": ["Our DFT code, r²SCAN+rVV10 single point with density of states (12 atoms, 180 k-points, 900-point k-mesh for the density of states): 1.8 min on 16 vCPUs (AMD EPYC)."]}}